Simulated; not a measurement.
{"formula": "AgIn5S8", "space_group": "P-42m", "property": "spin–orbit splittings at the band edges", "method": {"name": "r²SCAN with spin–orbit coupling", "program": "dft", "known_error": "In our tests on 11 semiconductors with no atom heavier than tellurium, r²SCAN's split-off energies were typically 5% under the measured ones (in Carrier and Wei, arXiv:cond-mat/0403409), while its gaps are usually too narrow, and its spin splittings have had only one test against measurement (Sakano et al., arXiv:1205.3005)."}, "notes": ["The bands, and so the gap, were made self-consistent with spin–orbit coupling, with no atom moved.", "The remaining notes are on the crystal's structure and ground state.", "r²SCAN+rVV10 puts Cu's and Ag's filled d levels too high, so such a compound's gap is typically 0.6 to 1.1 eV too narrow, and can close."], "structure": {"cell": {"a": 5.57, "c": 11.335}, "sites": [["Ag", "1a", 0, 0, 0], ["In", "1b", 0.5, 0.5, 0.5], ["In", "4m", 0, 0.5, 0.2463], ["S", "4n", 0.2307, 0.2307, 0.3866], ["S", "4n", 0.271, 0.271, 0.8784]], "relaxed_in": "r²SCAN+rVV10", "starting_structure": "a calculated one from the Open Quantum Materials Database"}, "values": {"r²SCAN_gap_without_the_coupling_eV": 1.06, "r²SCAN_gap_with_the_coupling_eV": 1.04, "valence_top_at": "A", "conduction_bottom_at": "Γ", "valence_spin_splitting_meV": 0, "valence_spin_splitting_coefficient_α_eV_Å": "under 0.05", "conduction_spin_splitting_meV": 0, "conduction_spin_splitting_coefficient_α_eV_Å": "under 0.05"}, "measured": ["Measured on AgIn5S8 (alloy, Fd-3m): band gap 1.79 eV (300 K, optical absorption edge)."], "ground_state": {"method": "r²SCAN+rVV10", "program": "dft", "energy_above_hull_meV_per_atom": 64, "magnetic_order": "none"}, "notes_on_the_results": {"notes": ["Without the coupling, neither edge is a threefold level that lies clear of the other bands, so no split-off energy is given.", "Spins at the valence edge: the band's two branches lie within 1 meV of each other. Near A they have no splitting that is linear in k, or one with a coefficient under 0.05 eV Å.", "Spins at the conduction edge: the band's two branches lie within 1 meV of each other. Near Γ they have no splitting that is linear in k, or one with a coefficient under 0.05 eV Å. The fit gives about 0.028, which is too small to be resolved here.", "The remaining notes are on the crystal's structure and ground state.", "The crystal lies 64 meV per atom above another structure of this formula, one from the Materials Project in space group F-43m."]}, "run_times": {"this_property": ["r²SCAN single point, 2 runs (14 atoms): 15 s (32 k-points) and 21 s (128 k-points) on 4 vCPUs (AMD EPYC).", "r²SCAN single point with band energies, 5 runs (14 atoms, 32 k-points): from 14 s (bands at 9 k-points) to 21 s (bands at 26 k-points) on 4 vCPUs (AMD EPYC), summing to 82 s.", "r²SCAN+SOC single point with band energies (14 atoms, 32 k-points, with a search for the band edges over many further k-points): 53 s on 16 vCPUs (AMD EPYC).", "Together these used 22 vCPU-minutes."]}}